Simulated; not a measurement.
{"material": "amorphous SiO₂/largely crystalline HfO₂ with an oxide layer of 75% Ti and 25% Ga", "family": "dipole layers between amorphous silica and largely crystalline hafnia", "design": {"dopant": "Ga", "codopant": "Ti", "share": 75}, "added_cations_1e14_per_cm2": {"Ga": 1.81, "Ti": 5.44}, "method": "Learned potentials made this structure. NEP89 quenched the two films, and PET-MAD relaxed them, and then, with every mass set to 25 u, melted the middle of the stack at 5000 K, held it at 3200 K for 4.5 ps, cooled it to 1400 K in 9 ps and then to 100 K, and relaxed it. r²SCAN at 500 eV (PAW, Γ point, dipole correction) then relaxed it for up to 12 steps, towards 0.12 eV/Å. Atoms tagged 0 stayed where the potentials put them, and those tagged 2 moved as one body. The undoped stacks' and crystalline oxides' values were calculated beforehand in the DFT code, with the same PAW files. A threshold shift is the vacuum step of a blank, which is the same stack with a layer of HfO₂, less this stack's.", "check_against_measurements": "This method missed its check: for six elements, differences between mean shifts were 0.32 V off, where 0.25 was allowed and predicting no change gives 0.44. That supports a large change's direction, and not its size. The other quantities are unchecked. No measured shift was compared for Ga. Measured with Ti alone, in other stacks: about +0.25 V for 1 nm of its oxide (Maeng et al., Applied Physics Letters 96, 082905, 2010).", "limits": "There is no silicon channel, gate metal or fixed charge, and the layer was put at the interface by hand. The potentials have no explicit long-range electrostatics. PET-MAD's energies favour large dipoles more than r²SCAN's do, so it probably exaggerates differences between layers. The slab's free faces can set its gap. The melt's height is fixed by an assumed volume for each oxide, which the added thickness mostly repeats.", "note": "This is one small glass. Its step scatters from glass to glass by 0.6 to 1.2 V, depending on the layer, so only the mean of many is a prediction. A state's shares are as the DFT code divides it among the atoms, and another division would give other shares.", "zero_of_the_shifts": "The blank only adds HfO₂ to HfO₂, which should shift nothing, yet its vacuum step lies 0.26 ± 0.05 V from that of the stack with no layer, for an unknown cause. So the zero of these shifts is unsure by about that much, and those from the blank were mostly more negative than the measured ones.", "threshold_shift_of_all_cells_V": {"mean": 0.003, "standard_error": 0.065, "cells": 126, "mean_from_the_stack_with_no_layer": 0.259}, "r2SCAN": {"vacuum_step_hafnia_less_silica_eV": -0.79, "slab_gap_eV": 2.916, "highest_filled_state_shares": {"O": 0.96, "Si": 0.0, "Hf": 0.04, "Ti": 0.0, "Ga": 0.0}, "lowest_empty_state_shares": {"O": 0.19, "Si": 0.0, "Hf": 0.05, "Ti": 0.75, "Ga": 0.01}, "threshold_shift_V": 0.016, "largest_force_left_eV_per_angstrom": 0.104, "dopants": {"Ga": {"effective_coordination_number": 3.95, "oxygen_bond_angstrom": 1.846, "share_of_its_oxygens_on_Si": 0.5, "share_of_its_oxygens_on_Hf": 0.5}, "Ti": {"effective_coordination_number": 4.31, "oxygen_bond_angstrom": 1.866, "share_of_its_oxygens_on_Si": 0.13, "share_of_its_oxygens_on_Hf": 0.7}}, "Si_O_Si_bridges": 43, "oxygens_on_one_Si": 10, "O_O_bonds": 0}, "structure_from_the_learned_potentials": {"cell_angstrom": [10.5, 10.5, 29.0], "elements": "O O O O O O Si O O O O Si O Si O O O O O O Si Si O O O Si O O Si Si O O Si O O O Si Si O O O Si O Si O Si O O O O O Si Si Si O O Si Si O Si O Si O Si O O O Si O O O Si O O O Hf O O O Hf Hf Hf O O O Hf Hf O O O O O O O O O O O Hf O O Hf O Hf O Hf O O Hf Hf O O Hf O O Hf Hf Hf O O O O O Hf Hf Hf O O O O O O Hf O O O Hf Hf O O Hf Hf O O O O O O O O Ti O Ga Ti Ti Ga O O O Ti O O Ti O O Ti O", "tags": "10001101011011010100010001101011110100110100101110011000110110110010001012112222121121221212222111111221211221212112211222212111121221121112221211111111111111111111111", "positions_angstrom": [[0.605, 4.911, 10.379], [0.661, 9.747, 8.249], [6.392, 0.08, 5.984], [7.056, 6.276, 7.874], [9.385, 1.7, 11.85], [6.584, 4.478, 9.795], [3.548, 4.322, 8.496], [1.497, 7.12, 17.631], [1.014, 5.761, 5.626], [1.735, 9.248, 10.633], [8.515, 8.753, 18.333], [2.032, 4.522, 5.925], [4.251, 7.052, 11.782], [6.761, 9.379, 10.032], [0.21, 8.219, 6.131], [8.6, 2.201, 9.528], [8.786, 9.761, 6.974], [3.594, 5.377, 9.738], [6.623, 9.384, 8.398], [3.448, 2.837, 9.143], [7.683, 5.137, 8.805], [4.966, 8.444, 12.228], [4.848, 4.446, 7.527], [6.923, 8.059, 6.049], [3.56, 4.6, 5.273], [10.288, 6.092, 9.61], [4.954, 4.465, 11.825], [0.083, 6.417, 8.037], [1.548, 10.325, 9.466], [8.781, 2.547, 7.998], [7.826, 8.221, 10.483], [2.454, 5.242, 12.174], [0.965, 10.043, 19.219], [4.099, 9.339, 13.308], [0.452, 0.403, 5.871], [1.424, 8.239, 12.947], [10.4, 6.648, 6.427], [6.131, 1.59, 6.551], [8.631, 5.169, 15.189], [8.848, 7.437, 12.936], [1.228, 3.154, 5.476], [1.036, 4.533, 11.914], [7.602, 1.926, 7.111], [0.953, 1.858, 6.437], [10.355, 7.345, 10.624], [5.069, 4.354, 5.92], [8.747, 5.728, 9.824], [5.345, 9.16, 10.791], [6.887, 2.587, 11.564], [2.431, 1.623, 7.046], [10.278, 2.245, 7.491], [0.482, 1.568, 11.632], [8.05, 1.657, 10.936], [3.51, 1.493, 8.239], [5.62, 2.829, 5.6], [5.017, 1.381, 7.705], [9.127, 8.06, 11.416], [6.497, 4.163, 11.407], [8.871, 6.285, 5.941], [3.833, 5.553, 11.359], [0.799, 1.131, 10.091], [7.275, 6.494, 6.282], [7.473, 5.027, 12.316], [0.947, 9.438, 12.031], [2.263, 4.556, 7.537], [8.531, 4.134, 7.866], [7.403, 0.233, 10.62], [10.399, 9.663, 6.803], [6.222, 5.468, 5.527], [3.064, 0.186, 9.048], [0.598, 0.864, 20.052], [7.186, 9.444, 6.863], [9.484, 6.455, 17.852], [4.013, 10.123, 23.715], [0.354, 8.62, 19.668], [9.12, 7.375, 19.632], [9.249, 2.476, 21.713], [7.509, 7.683, 23.669], [7.515, 10.125, 23.717], [5.76, 3.724, 23.297], [5.907, 2.461, 19.498], [7.512, 1.065, 22.192], [5.657, 9.234, 18.393], [6.696, 6.229, 17.263], [4.01, 2.43, 23.664], [10.275, 8.318, 16.832], [4.015, 6.31, 22.191], [9.262, 10.446, 21.903], [2.476, 1.524, 17.963], [4.009, 4.873, 23.722], [6.152, 8.917, 15.465], [2.255, 2.47, 21.712], [0.515, 4.87, 23.727], [9.257, 7.724, 21.711], [5.764, 10.447, 21.9], [7.787, 1.574, 19.638], [8.33, 1.113, 16.832], [6.776, 4.044, 18.542], [2.498, 2.891, 19.503], [0.53, 2.002, 15.877], [1.099, 4.738, 16.286], [5.764, 8.975, 23.289], [5.758, 2.473, 21.709], [2.986, 5.72, 16.618], [7.51, 4.875, 23.727], [9.41, 1.697, 18.429], [9.24, 3.683, 17.224], [0.505, 2.428, 23.667], [9.259, 3.725, 23.301], [5.515, 5.689, 19.095], [5.764, 5.194, 21.907], [4.109, 1.298, 19.999], [7.512, 6.313, 22.197], [3.98, 6.522, 20.189], [0.36, 7.235, 15.266], [2.266, 8.972, 23.29], [0.516, 6.307, 22.194], [6.894, 8.239, 17.21], [4.236, 6.641, 17.837], [2.271, 7.719, 21.705], [7.504, 2.432, 23.67], [4.019, 7.681, 23.663], [9.263, 5.198, 21.915], [2.257, 7.282, 19.492], [4.012, 1.061, 22.189], [0.333, 4.953, 18.161], [0.474, 6.186, 20.015], [7.347, 6.466, 19.984], [0.388, 3.13, 19.071], [0.52, 7.678, 23.661], [2.526, 9.44, 19.089], [2.264, 5.192, 21.904], [9.263, 8.976, 23.295], [2.308, 4.77, 18.64], [0.158, 10.426, 17.832], [0.513, 10.119, 23.72], [10.208, 3.712, 15.176], [4.159, 10.467, 18.278], [4.446, 3.893, 19.58], [2.26, 10.444, 21.901], [0.511, 1.06, 22.194], [2.261, 3.724, 23.297], [1.214, 9.582, 15.715], [5.765, 7.722, 21.705], [5.702, 1.192, 14.891], [8.519, 8.253, 15.807], [6.667, 3.293, 15.903], [1.165, 0.45, 12.604], [3.144, 6.969, 15.118], [1.231, 2.939, 11.997], [1.9, 0.917, 16.219], [5.23, 1.698, 17.688], [4.779, 10.048, 14.867], [7.634, 8.737, 14.183], [4.768, 2.501, 16.018], [8.741, 5.638, 13.386], [6.381, 8.184, 12.975], [7.967, 10.44, 14.087], [4.177, 4.174, 16.252], [7.56, 4.577, 16.768], [3.688, 10.083, 16.382], [9.825, 9.467, 11.782], [1.796, 8.09, 14.695], [10.469, 4.806, 13.182], [8.787, 2.559, 14.399], [7.652, 1.473, 15.194], [3.176, 1.834, 15.305]]}, "structure_after_r2SCAN": {"cell_angstrom": [10.5, 10.5, 29.0], "elements": "O O O O O O Si O O O O Si O Si O O O O O O Si Si O O O Si O O Si Si O O Si O O O Si Si O O O Si O Si O Si O O O O O Si Si Si O O Si Si O Si O Si O Si O O O Si O O O Si O O O Hf O O O Hf Hf Hf O O O Hf Hf O O O O O O O O O O O Hf O O Hf O Hf O Hf O O Hf Hf O O Hf O O Hf Hf Hf O O O O O Hf Hf Hf O O O O O O Hf O O O Hf Hf O O Hf Hf O O O O O O O O Ti O Ga Ti Ti Ga O O O Ti O O Ti O O Ti O", "tags": "10001101011011010100010001101011110100110100101110011000110110110010001012112222121121221212222111111221211221212112211222212111121221121112221211111111111111111111111", "positions_angstrom": [[0.634, 4.783, 10.3], [0.661, 9.747, 8.249], [6.392, 0.08, 5.984], [7.056, 6.276, 7.874], [9.418, 1.618, 11.821], [6.59, 4.46, 9.781], [3.548, 4.322, 8.496], [1.659, 6.875, 17.444], [1.014, 5.761, 5.626], [1.777, 9.193, 10.58], [8.654, 8.491, 18.2], [2.032, 4.522, 5.925], [4.3, 6.946, 11.763], [6.812, 9.32, 10.013], [0.21, 8.219, 6.131], [8.608, 2.156, 9.515], [8.786, 9.761, 6.974], [3.594, 5.38, 9.718], [6.623, 9.384, 8.398], [3.448, 2.837, 9.143], [7.683, 5.137, 8.805], [5.027, 8.335, 12.147], [4.848, 4.446, 7.527], [6.923, 8.059, 6.049], [3.56, 4.6, 5.273], [10.322, 6.003, 9.585], [4.942, 4.351, 11.764], [0.083, 6.417, 8.037], [1.564, 10.298, 9.451], [8.781, 2.547, 7.998], [7.911, 8.173, 10.399], [2.467, 5.159, 12.129], [1.119, 9.751, 19.037], [4.157, 9.227, 13.209], [0.452, 0.403, 5.871], [1.514, 8.115, 12.827], [10.4, 6.648, 6.427], [6.131, 1.59, 6.551], [8.746, 4.966, 15.09], [8.91, 7.308, 12.844], [1.228, 3.154, 5.476], [1.07, 4.428, 11.84], [7.602, 1.926, 7.111], [0.953, 1.858, 6.437], [10.443, 7.246, 10.597], [5.069, 4.354, 5.92], [8.772, 5.679, 9.835], [5.381, 9.041, 10.711], [6.92, 2.535, 11.541], [2.431, 1.623, 7.046], [10.278, 2.245, 7.491], [0.512, 1.482, 11.628], [8.077, 1.596, 10.921], [3.51, 1.493, 8.239], [5.62, 2.829, 5.6], [5.017, 1.381, 7.705], [9.196, 7.965, 11.349], [6.501, 4.099, 11.383], [8.871, 6.285, 5.941], [3.85, 5.471, 11.334], [0.817, 1.092, 10.083], [7.275, 6.494, 6.282], [7.427, 4.98, 12.325], [1.002, 9.346, 11.984], [2.263, 4.556, 7.537], [8.531, 4.134, 7.866], [7.418, 0.17, 10.641], [10.399, 9.663, 6.803], [6.222, 5.468, 5.527], [3.064, 0.186, 9.048], [0.743, 0.569, 19.869], [7.186, 9.444, 6.863], [9.66, 6.208, 17.667], [4.191, 9.79, 23.527], [0.524, 8.327, 19.488], [9.281, 7.099, 19.456], [9.428, 2.143, 21.526], [7.688, 7.35, 23.482], [7.694, 9.792, 23.53], [5.939, 3.391, 23.11], [6.081, 2.194, 19.323], [7.69, 0.732, 22.004], [5.815, 9.026, 18.244], [6.831, 6.001, 17.099], [4.189, 2.097, 23.477], [10.42, 8.063, 16.666], [4.194, 5.977, 22.004], [9.441, 10.113, 21.716], [2.628, 1.295, 17.792], [4.188, 4.54, 23.535], [6.277, 8.765, 15.357], [2.434, 2.137, 21.524], [0.694, 4.536, 23.539], [9.436, 7.391, 21.524], [5.943, 10.114, 21.712], [7.971, 1.327, 19.424], [8.494, 0.889, 16.668], [6.934, 3.795, 18.377], [2.682, 2.65, 19.335], [0.672, 1.804, 15.768], [1.267, 4.524, 16.104], [5.943, 8.642, 23.102], [5.936, 2.14, 21.521], [3.145, 5.513, 16.427], [7.689, 4.541, 23.539], [9.606, 1.446, 18.258], [9.407, 3.462, 17.075], [0.684, 2.094, 23.48], [9.438, 3.391, 23.114], [5.669, 5.433, 18.923], [5.942, 4.861, 21.72], [4.28, 1.023, 19.818], [7.691, 5.98, 22.009], [4.144, 6.212, 20.016], [0.498, 7.006, 15.091], [2.444, 8.639, 23.102], [0.694, 5.974, 22.007], [7.035, 8.017, 17.069], [4.367, 6.429, 17.684], [2.45, 7.386, 21.517], [7.683, 2.098, 23.482], [4.198, 7.347, 23.475], [9.442, 4.864, 21.727], [2.438, 7.0, 19.3], [4.19, 0.728, 22.002], [0.512, 4.699, 17.997], [0.647, 5.896, 19.83], [7.524, 6.159, 19.804], [0.584, 2.873, 18.902], [0.699, 7.345, 23.474], [2.683, 9.178, 18.899], [2.442, 4.859, 21.717], [9.442, 8.643, 23.107], [2.485, 4.53, 18.45], [0.299, 10.138, 17.662], [0.692, 9.786, 23.533], [10.335, 3.523, 15.049], [4.304, 10.225, 18.116], [4.615, 3.618, 19.406], [2.439, 10.111, 21.713], [0.69, 0.726, 22.007], [2.44, 3.39, 23.11], [1.359, 9.354, 15.563], [5.943, 7.389, 21.517], [5.843, 1.006, 14.728], [8.642, 8.056, 15.664], [6.819, 3.061, 15.753], [1.199, 0.351, 12.584], [3.305, 6.758, 14.931], [1.281, 2.841, 12.001], [2.051, 0.706, 16.048], [5.381, 1.462, 17.518], [4.906, 9.89, 14.735], [7.736, 8.595, 14.072], [4.92, 2.295, 15.871], [8.793, 5.513, 13.316], [6.455, 8.092, 12.863], [8.1, 10.28, 13.935], [4.36, 3.98, 16.102], [7.701, 4.352, 16.64], [3.82, 9.875, 16.227], [9.882, 9.368, 11.738], [1.938, 7.879, 14.548], [10.489, 4.701, 13.068], [8.933, 2.37, 14.269], [7.788, 1.294, 15.061], [3.32, 1.633, 15.144]]}, "run_times": ["melt and quench of 2 cells with the learned potential PET-MAD, 64 runs (167 atoms): 2,525 to 5,817 s each on 4 vCPUs (AMD EPYC, Intel Xeon).", "r²SCAN relaxation, 128 runs (167 atoms): 104 to 1,191 s each on 16 vCPUs (AMD EPYC, Intel Xeon).", "HSE06 single point, 4 runs (167 atoms): 773 to 1,158 s each on 16 vCPUs (Intel Xeon)."]}